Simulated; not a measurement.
{"property": "core-level binding energies and their shifts (XPS)", "surface": "dried amorphous SiO₂, with strained, exposed Si and 1.4 free OH per nm²", "species": "Zr(NMe2)4 (tetrakis(dimethylamido)zirconium), adsorbed whole. Its Zr is bonded to 1 O of the surface; 2 of its N are each bonded to 1 Si of the surface.", "structure_from": "r²SCAN+rVV10 in our DFT code relaxed it, after a search with a learned potential. It's the lowest structure found in which the adsorbate stays whole, and its reactions, which may lead lower, weren't searched for.", "series": ["Core levels after adsorption of compounds of Zr on dried amorphous SiO₂, with strained, exposed Si and 1.4 free OH per nm², changing the ligands", "Core levels after adsorption of the compounds M(NMe2)4 on dried amorphous SiO₂, with strained, exposed Si and 1.4 free OH per nm², changing the central atom M", "Core levels after adsorption of Zr(NMe2)4 on amorphous SiO₂, changing how the surface is ended"], "slab": "The slab was cut from a glass that the learned potential PET-MAD-S 1.6 quenched from the melt, and that r²SCAN+rVV10 relaxed to zero stress. Its lower part is held, and the cut bonds there are capped with H or OH. That potential chose which silanols to condense, and annealed the top, and r²SCAN+rVV10 then chose among several forms. Here its cell has 58 O, 29 Si, 32 H, Zr, 8 C and 4 N in all, on 1.45 nm², which makes 0.69 of the added species per nm². This is one patch of 1.5 nm² of one glass, whose sites differ from each other and from other patches'. It has strained small rings, and hollows about 5 Å deep. Its two silanols are a vicinal pair, with no hydrogen bond. One top Si is strongly flattened, and may be unusually reactive. The clean face is metastable, as a rearranged form of a slab of 95 atoms lies about 2.4 eV lower in r²SCAN+rVV10.", "definition": "A binding energy is the energy that takes one electron out of that atom's core shell, with the other electrons relaxed and the nuclei held, as in the main line of an X-ray photoelectron spectrum (XPS). It counts from the clean face's vacuum level, with the substrate's own lines held where they are on the clean face, as spectra are aligned in practice. A measured spectrum counts from the sample's Fermi level, and so lies several eV lower, so it's the distances between the lines here, the substrate's included, that compare with one. A shift is this line less the other, so that a positive one is a higher binding energy. Its initial-state part is the change in the depth of the shell's Kohn–Sham level without a hole, and its final-state part is the rest, which is negative where the hole is better screened. Satellites, multiplets and vibrations are left out.", "method": "Plane-wave PAW DFT in VASP 6.6.1, in r²SCAN, HSE06 and PBEsol, all on that one structure, with a cutoff of 450 eV, real-space projectors, Gaussian smearing of 0.05 eV, the Γ point, and the Coulomb kernel cut off across the vacuum. The PAW files are O, Si_GW, H, Zr_sv, C and N_GW. Each energy is the difference of two self-consistent total energies, with and without the hole (ΔSCF). The hole is spherical and has no spin, and the rest of the core is frozen. The runs have no spin. The electron leaves the slab. Our own classical correction turns the thin slab, with a hole in every cell, into a thick solid with one hole. It treats the hole as a charge in a layered dielectric (after Komsa and Pasquarello, Phys. Rev. Lett. 110, 095505, 2013), whose permittivity is the slab's own answer to a field in r²SCAN. With a hole the bands' fillings are held, with few or no empty bands, so VASP's warnings of too few bands and of their order are expected. The energy is minimised until a step gains under 3 meV, or for at most 16 steps (twice, if those still gain over 30), in PBEsol from the ground state's orbitals, and then in each other functional from the last one's. That aims at the state which grows out of the ground state, though where the hole pulls an empty level down, electrons can drift into it. Charges are Bader's, from critic2, and count the hole's own. They're only a rough guide to a shift, since a hole makes its atom's basin swell, and the border between two atoms of one element moves easily. So a species' gain of Bader electrons overstates what the hole draws from the slab, most of all where its atom is bonded to the surface. A bond here is a distance within about 0.4 Å of the sum of two covalent radii.", "scale": "The calculation gives only differences, so each functional is made to match one measured line of each element, which no shift depends on: Zr 3d5/2 at 178.8 eV from the Fermi level in zirconium (as given by the X-Ray Data Booklet), with HSE06 made to match r²SCAN on ZrCl4 gas instead; N 1s at 405.52 eV in NH3 gas (as given by Jana and Herbert, 2023); C 1s at 290.84 eV in CH4 gas (as given by Wang and Chong, 2025); Si 2p3/2 at 107.1 eV in SiH4 gas (our estimate from the 107.3 eV that Ozaki et al., 2016 give for Si 2p, which we take for the doublet's centre); O 1s at 539.9 eV in H2O gas (as given by Ozaki et al., 2016). ", "known_errors": "Our lab check was on OH, water and small molecules on oxides, half of them on TiO₂. r²SCAN missed 14 measured shifts between two lines of one element in one sample by 0.30 eV on average, or 11% of their mean size (HSE06 by 0.31 eV and PBEsol by 0.29 eV), and by 1.1 at most, and had the right sign in 14 of the 14 of 0.2 eV or more. It missed 4 distances between lines of unlike elements by 0.34 eV on average, or 0.16% (HSE06 by 0.26 eV and PBEsol by 0.53 eV), and by 0.5 at most. That met our own marks. It had no case like this one, with such a species on this sort of substrate, so these values' errors may be larger. A transition metal's own line in a compound is less sure: r²SCAN missed 6 measured shifts of Ti, Cr, Fe and Co between gases by 0.45 eV on average, or 18% (HSE06 by 0.30 eV). The scale of Zr is set in a metallic crystal, and carries over to other materials less well. On such scales r²SCAN's binding energies of gases were off from measurements by -0.1 to +0.1 eV for Sn, -1.2 to -0.3 eV for Ti, -1.1 to -0.3 eV for Cr, +0.3 to +0.4 eV for Fe and +0.2 to +0.9 eV for Co (at most 0.3%), and no other element was tested. A distance between such a line and another element's has that error too, and shifts between like compounds should be surer. On the molecules by which we chose the PAW files, r²SCAN's shifts differed on average from those of all-electron PySCF, whose whole core relaxes, by 0.05 eV for Zr (2%; 4 molecules; 0.05 eV in the final-state part alone), 0.04 eV for N (1%; 8 molecules; 0.02 eV in the final-state part alone), 0.05 eV for C (1%; 10 molecules; 0.03 eV in the final-state part alone), 0.18 eV for Si (7%; 6 molecules; 0.11 eV in the final-state part alone) and 0.03 eV for O (2%; 8 molecules; 0.05 eV in the final-state part alone). In tests on a few insulators and semiconductors, a line moved by 0.03 eV on average and 0.16 at most with the holes twice as far apart, at the same coverage (21 holes, in PBEsol); by 0.03 eV on average and 0.10 at most with a thicker slab (9 holes, in PBEsol); by 0.01 eV on average and 0.08 at most with a finer k-mesh (15 holes, in PBEsol); by 0.03 eV on average and 0.13 at most with a cutoff of 600 eV and exact projectors (9 holes, in r²SCAN). Between our thin slabs of one compound, the distance of the substrate's own lines from each other varies by up to about 0.4 eV (0.7 in SrTiO₃). No shift of a surface species from a free molecule was checked against measurements, and such a one also has the error of the face's vacuum level. The lines are for this coverage, and include the field of the species in the other cells. In three PBEsol tests outside metals, a quarter of the coverage moved a line by 0.14 to 0.37 eV, or 14 to 27% of the species' change to the vacuum level. A line also depends on its structure: bonds 0.02 Å shorter moved one molecule's Hf 4f by 0.22 eV.", "substrate": {"about": "Its own lines are of a hole on one atom near the clean slab's middle, which is only 5 Å under its outermost atoms, moved by their initial-state shifts to the mean of that element's atoms there.", "binding_energy_eV": {"Si 2p3/2": {"r²SCAN": 108.81, "HSE06": 108.85, "PBEsol": 108.57}, "O 1s": {"r²SCAN": 538.17, "HSE06": 538.16, "PBEsol": 538.18}}, "standard_deviation_of_those_atoms'_levels_in_r²SCAN_eV": {"Si": 0.18, "O": 0.16}, "electronic_permittivity_in_the_slab's_middle_in_r²SCAN": 2.3, "change_of_the_vacuum_level_from_the_clean_face's_in_r²SCAN_eV": -1.71}, "lines": [{"line": "Zr 3d5/2", "atom": "Zr1", "which_is": "Zr in Zr(NMe2)4, bonded to 4 N, and to O of the surface", "atoms_like_it_with_itself": 1, "bond_lengths_ang": {"N": [2.03, 2.03, 2.33, 2.41], "surface O": [2.07]}, "height_over_the_clean_face's_outermost_heavy_atom_ang": 1.3, "binding_energy_eV": {"r²SCAN": 187.18, "HSE06": 187.22, "PBEsol": 186.83}, "shifts": [{"from": "free Zr(NMe2)4's Zr bonded to 4 N", "eV": {"r²SCAN": 1.96, "HSE06": 1.99, "PBEsol": 1.9}, "initial-state_part_in_r²SCAN_eV": 2.56, "final-state_part_in_r²SCAN_eV": -0.6}], "in_r²SCAN": {"bader_charge_without_and_with_the_hole_e": [2.38, 2.29], "species'_gain_of_bader_electrons_with_the_hole": 0.23, "correction_for_the_hole's_images_already_included_eV": 2.48}}, {"line": "N 1s", "atom": "N2", "which_is": "N in Zr(NMe2)4, bonded to 2 C and Zr, and to Si of the surface", "atoms_like_it_with_itself": 2, "bond_lengths_ang": {"C": [1.48, 1.48], "Zr": [2.41], "surface Si": [1.87]}, "height_over_the_clean_face's_outermost_heavy_atom_ang": 0.7, "binding_energy_eV": {"r²SCAN": 404.99, "HSE06": 405.11, "PBEsol": 405.12}, "shifts": [{"from": "free Zr(NMe2)4's N bonded to 2 C and Zr", "eV": {"r²SCAN": 2.15, "HSE06": 2.23, "PBEsol": 2.11}, "initial-state_part_in_r²SCAN_eV": 2.68, "final-state_part_in_r²SCAN_eV": -0.53}], "in_r²SCAN": {"bader_charge_without_and_with_the_hole_e": [-1.46, -1.29], "species'_gain_of_bader_electrons_with_the_hole": 0.17, "range_of_the_like_atoms'_initial-state_shifts_from_this_one_eV": [0.0, 0.11], "correction_for_the_hole's_images_already_included_eV": 2.42}}, {"line": "C 1s", "atom": "C3", "which_is": "C in Zr(NMe2)4, bonded to 3 H and N", "atoms_like_it_with_itself": 8, "bond_lengths_ang": {"H": [1.09, 1.1, 1.1], "N": [1.46]}, "height_over_the_clean_face's_outermost_heavy_atom_ang": 1.9, "binding_energy_eV": {"r²SCAN": 291.7, "HSE06": 291.74, "PBEsol": 291.64}, "shifts": [{"from": "free Zr(NMe2)4's C bonded to 3 H and N (the mean of 8 such atoms, at 290.89 eV in r²SCAN, which lie from 290.81 to 290.98)", "eV": {"r²SCAN": 0.81, "HSE06": 0.82, "PBEsol": 0.78}, "initial-state_part_in_r²SCAN_eV": 1.53, "final-state_part_in_r²SCAN_eV": -0.72}], "in_r²SCAN": {"bader_charge_without_and_with_the_hole_e": [0.31, -0.8], "species'_gain_of_bader_electrons_with_the_hole": 0.11, "range_of_the_like_atoms'_initial-state_shifts_from_this_one_eV": [-0.23, 0.6], "correction_for_the_hole's_images_already_included_eV": 2.5}}, {"line": "N 1s", "atom": "N4", "which_is": "N in Zr(NMe2)4, bonded to 2 C and Zr", "atoms_like_it_with_itself": 2, "bond_lengths_ang": {"C": [1.45, 1.45], "Zr": [2.03]}, "height_over_the_clean_face's_outermost_heavy_atom_ang": 2.3, "binding_energy_eV": {"r²SCAN": 404.37, "HSE06": 404.43, "PBEsol": 404.49}, "shifts": [{"from": "free Zr(NMe2)4's N bonded to 2 C and Zr", "eV": {"r²SCAN": 1.52, "HSE06": 1.55, "PBEsol": 1.48}, "initial-state_part_in_r²SCAN_eV": 2.14, "final-state_part_in_r²SCAN_eV": -0.62}], "in_r²SCAN": {"bader_charge_without_and_with_the_hole_e": [-1.3, -1.21], "species'_gain_of_bader_electrons_with_the_hole": 0.14, "correction_for_the_hole's_images_already_included_eV": 2.52}}, {"line": "Si 2p3/2", "atom": "Si5", "which_is": "surface Si bonded to 4 O, and to N of the species", "atoms_like_it_with_itself": 1, "bond_lengths_ang": {"O": [1.67, 1.69, 1.74, 1.79], "species N": [1.87]}, "height_over_the_clean_face's_outermost_heavy_atom_ang": -1.0, "binding_energy_eV": {"r²SCAN": 108.46, "HSE06": 108.54, "PBEsol": 108.23}, "shifts": [{"from": "the substrate's own line", "eV": {"r²SCAN": -0.35, "HSE06": -0.31, "PBEsol": -0.34}, "initial-state_part_in_r²SCAN_eV": 0.14, "final-state_part_in_r²SCAN_eV": -0.49}], "in_r²SCAN": {"bader_charge_without_and_with_the_hole_e": [3.19, 3.25], "correction_for_the_hole's_images_already_included_eV": 2.33}}, {"line": "Si 2p3/2", "atom": "Si6", "which_is": "surface Si bonded to 4 O, and to N of the species", "atoms_like_it_with_itself": 1, "bond_lengths_ang": {"O": [1.67, 1.71, 1.72, 1.94], "species N": [1.84]}, "height_over_the_clean_face's_outermost_heavy_atom_ang": -1.4, "binding_energy_eV": {"r²SCAN": 108.97, "HSE06": 109.06, "PBEsol": 108.7}, "shifts": [{"from": "the substrate's own line", "eV": {"r²SCAN": 0.16, "HSE06": 0.21, "PBEsol": 0.13}, "initial-state_part_in_r²SCAN_eV": 0.65, "final-state_part_in_r²SCAN_eV": -0.49}], "in_r²SCAN": {"bader_charge_without_and_with_the_hole_e": [3.2, 3.23], "correction_for_the_hole's_images_already_included_eV": 2.3}}, {"line": "O 1s", "atom": "O7", "which_is": "surface O bonded to 2 Si, and to Zr of the species", "atoms_like_it_with_itself": 1, "bond_lengths_ang": {"Si": [1.69, 1.94], "species Zr": [2.07]}, "height_over_the_clean_face's_outermost_heavy_atom_ang": -0.7, "binding_energy_eV": {"r²SCAN": 536.97, "HSE06": 536.99, "PBEsol": 537.05}, "shifts": [{"from": "the substrate's own line", "eV": {"r²SCAN": -1.2, "HSE06": -1.17, "PBEsol": -1.13}, "initial-state_part_in_r²SCAN_eV": -0.27, "final-state_part_in_r²SCAN_eV": -0.93}], "in_r²SCAN": {"bader_charge_without_and_with_the_hole_e": [-1.51, -0.91], "correction_for_the_hole's_images_already_included_eV": 2.36}}], "agreement_of_the_functionals": {"shifts_whose_sign_they_agree_on": 7, "shifts_whose_sign_they_disagree_on": 0, "their_mean_span": "0.07 eV, or 6% of the shifts' mean size"}, "clean_face's_top_atoms'_binding_energies_in_r²SCAN_eV": ["O bonded to H and Si, 0.3 Å deep: 538.64", "Si bonded to 4 O, 1.1 Å deep: 109.34", "O bonded to 2 Si, 1.6 Å deep: 537.91"], "structure": {"about": "In Å, with z along the outward normal. The atoms with lines are numbered, and the rest of the species and the slab's nearest atoms follow.", "cell_ang": [[12.048, 0.0, 0.0], [-0.184, 12.041, 0.0], [0.0, 0.0, 25.0]], "atoms": ["Zr1 0.00 0.00 0.00", "N2 -1.76 1.55 -0.60", "C3 1.87 2.20 0.58", "N4 -1.07 -1.42 0.98", "Si5 -1.15 1.40 -2.35", "Si6 1.07 -1.15 -2.75", "O7 0.19 0.43 -2.02", "N 1.07 1.18 1.25", "C 1.15 1.30 2.69", "H 1.60 3.21 0.92", "H 2.94 2.06 0.77", "H 1.72 2.18 -0.50", "H 2.17 1.14 3.05", "H 0.50 0.58 3.19", "H 0.84 2.31 3.01", "C -3.12 1.10 -0.23", "C -1.54 2.80 0.17", "H -3.85 1.88 -0.48", "H -3.40 0.20 -0.76", "H -3.17 0.92 0.85", "H -0.53 3.16 0.08", "H -1.76 2.61 1.22", "H -2.21 3.59 -0.19", "C 3.00 -0.63 -0.90", "N 1.67 -1.27 -1.02", "C 1.75 -2.65 -0.51", "H 2.98 0.38 -1.29", "H 3.74 -1.20 -1.47", "H 3.31 -0.61 0.15", "H 0.80 -3.16 -0.66", "H 2.53 -3.22 -1.04", "H 2.00 -2.64 0.55", "C -0.30 -1.88 2.11", "C -2.26 -2.22 0.78", "H 0.66 -1.34 2.19", "H -0.83 -1.74 3.06", "H -0.05 -2.95 2.02", "H -2.84 -1.86 -0.07", "H -2.00 -3.27 0.58", "H -2.90 -2.20 1.67", "O -1.53 1.79 -3.93", "O 1.83 -0.01 -3.72", "O -0.45 -1.92 -2.67", "O 2.08 -2.42 -3.31", "O -0.24 2.87 -2.17", "O -2.21 -0.04 -2.49", "O -3.31 -2.46 -2.32", "O -1.18 5.32 -1.82", "O 3.62 3.91 -1.31", "O 3.96 -5.54 -1.84", "Si -0.83 1.23 -5.26", "O -0.51 -0.36 -5.13", "Si -0.05 4.41 -2.58", "Si -2.05 -1.56 -2.96", "H 4.55 4.00 -1.11", "O 0.04 -2.91 -5.16", "Si 1.96 0.78 -5.12", "Si 3.24 -2.81 -4.37", "O 1.41 5.00 -2.11", "O 4.21 -1.55 -4.71", "H -1.56 6.02 -2.35", "O 4.24 -4.00 -3.87", "O 0.70 1.81 -5.36", "Si 5.12 -4.88 -2.83"]}, "run_times": ["the ground state of a slab in VASP, in PBEsol and then r²SCAN and then HSE06, with its answer to a field (132 atoms): 1,075 s on 16 vCPUs (AMD EPYC).", "a core hole of a slab in VASP, in PBEsol and then r²SCAN and then HSE06, 7 runs (132 atoms): 612 to 1,178 s each on 16 vCPUs (AMD EPYC, Intel Xeon)."]}